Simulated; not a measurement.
{"formula": "Ti2CrIr", "space_group": "P4/mmm", "property": "orbital make-up of the electronic states", "method": {"name": "r²SCAN, with Löwdin's projections of the states", "program": "our DFT code", "known_error": "In our tests on 61 crystals, our DFT code and VASP agreed within 0.05 eV on a centre and 1 point on a share nine times in ten, but another choice of orbitals often changes a share by 10 to 60% of itself, and typically moves a centre by 0.1 eV, or by 0.3 for an early metal's d and 0.7 for a metal's p."}, "notes": ["Our DFT code projects the states on free atoms' orbitals, made orthogonal by Löwdin's method, and our own script averages over energy, so counts and shares are approximate.", "A shell's centre is the mean energy of the middle 80% of its filled states, over all its element's atoms, and its marks are the means around their 10% and 90% points. Its count includes its share of the bonds, so a formally empty shell has one too.", "Energies are from the Fermi level, and states are counted down to −12 eV, or −17 for Ti 3d and Cr 3d. A shell may have gaps between its marks, so its centre is a mean and needn't be a level. Weight in a distant band can pull a mark far out, and the centre too.", "Densities of states are of both spins, and are converged to about 5%, except beside narrow peaks and in dips. Those at the Fermi level are averaged over about 0.1 eV, so beside a steep edge they take in its tail.", "The rest of the states lies in shells that aren't named, such as most elements' outer s, or in no orbital, as between the atoms. Most metals' empty p shells aren't projected on, so their neighbours' counts and shares take in part of that weight.", "These states are calculated without spin–orbit coupling, which would split Ir 5d.", "The remaining notes are on the crystal's structure and ground state.", "r²SCAN puts the magnetic metals Cr, Fe and Co too low in energy beside many of their compounds, so one that has been made can seem unstable, most of all where that element is among its competing phases.", "r²SCAN can give a metal moments that are too large, or that the real one lacks, and can choose the wrong order."], "caution": "The crystal's structure or ground state is in some doubt; see the notes after the results.", "values": {"filled_shells": {"Ti 3d": {"electrons_per_atom": 2.9, "centre_eV": -2.23, "lower_mark_eV": -4.7, "upper_mark_eV": -0.5}, "Cr 3d": {"electrons_per_atom": 5.2, "centre_eV": -1.61, "lower_mark_eV": -3.5, "upper_mark_eV": -0.5}, "Ir 5d": {"electrons_per_atom": 7.9, "centre_eV": -3.86, "lower_mark_eV": -5.0, "upper_mark_eV": -2.3}}, "states_at_the_fermi_level_per_eV_per_atom": 0.49, "mean_states_per_eV_per_atom_in_ranges_from_the_fermi_level": {"−1.5 to 0 eV": 0.96, "−0.3 to 0 eV": 0.69, "0 to 0.3 eV": 0.47, "0 to 1.5 eV": 1.0}, "shares_at_the_fermi_level_percent": {"Ti 3d": 43, "Cr 3d": 36, "Ir 5d": 4, "the rest": 17}, "states_at_the_fermi_level_per_eV_per_atom_of_its_element": {"Ti 3d": 0.42, "Cr 3d": 0.7, "Ir 5d": 0.086}}, "structure": {"cell": {"a": 4.369, "c": 3.028}, "sites": [["Ti", "2e", 0, 0.5, 0.5], ["Cr", "1a", 0, 0, 0], ["Ir", "1c", 0.5, 0.5, 0]], "relaxed_in": "r²SCAN", "starting_structure": "a calculated one from the Open Quantum Materials Database"}, "ground_state": {"method": "r²SCAN", "program": "our DFT code", "energy_above_hull_meV_per_atom": 18, "magnetic_order": "ferromagnetic"}, "notes_on_the_results": {"notes": ["Within 1.5 eV of the Fermi level the density of states, per eV and atom and averaged over about 0.1 eV, is highest (1.98) at +1.45 eV. Within 1.5 eV of the Fermi level it is lowest (0.38) at +0.35 eV.", "The remaining notes are on the crystal's structure and ground state.", "Another structure of this formula, one from the Materials Project in space group Fm-3m, lies 11 meV per atom below the crystal."]}, "run_times": {"this_property": ["Our DFT code, r²SCAN single point with density of states (4 atoms, 768 k-points, 4,950-point k-mesh for the density of states, spin-polarised): 57 s on 4 vCPUs (Intel Xeon)."]}}